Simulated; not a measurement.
{"material": "amorphous SiO₂/largely crystalline HfO₂ with an oxide layer of 75% Tm and 25% In", "family": "dipole layers between amorphous silica and largely crystalline hafnia", "design": {"dopant": "Tm", "codopant": "In", "share": 25}, "added_cations_1e14_per_cm2": {"In": 1.81, "Tm": 5.44}, "method": "Learned potentials made this structure. NEP89 quenched the two films, and PET-MAD relaxed them, and then, with every mass set to 25 u, melted the middle of the stack at 5000 K, held it at 3200 K for 4.5 ps, cooled it to 1400 K in 9 ps and then to 100 K, and relaxed it. r²SCAN in our DFT code at 500 eV (PAW, Γ point, dipole correction) then relaxed it for up to 12 steps, towards 0.12 eV/Å. Atoms tagged 0 stayed where the potentials put them, and those tagged 2 moved as one body. The undoped stacks' and crystalline oxides' values were calculated beforehand in our DFT code, with the same PAW files. A threshold shift is the vacuum step of a blank, which is the same stack with a layer of HfO₂, less this stack's. The learned potential is poor for open 4f shells, so it melted Lu in place of Tm, and only the DFT relaxation tells the two apart. There Tm is trivalent, with its 4f electrons held in the core, so their levels are left out of the gap.", "check_against_measurements": "This method missed its check: for six elements, differences between mean shifts were 0.32 V off, where 0.25 was allowed and predicting no change gives 0.44. That supports a large change's direction, and not its size. The other quantities are unchecked. No measured shift was compared for In. No measured shift was compared for Tm.", "limits": "There is no silicon channel, gate metal or fixed charge, and the layer was put at the interface by hand. The potentials have no explicit long-range electrostatics. PET-MAD's energies favour large dipoles more than r²SCAN's do, so it probably exaggerates differences between layers. The slab's free faces can set its gap. The melt's height is fixed by an assumed volume for each oxide, which the added thickness mostly repeats.", "note": "This is one small glass. Its step scatters from glass to glass by 0.6 to 1.2 V, depending on the layer, so only the mean of many is a prediction. A state's shares are as our DFT code divides it among the atoms, and another division would give other shares.", "caution": "Some of these results are doubtful; see the notes after them.", "zero_of_the_shifts": "The blank only adds HfO₂ to HfO₂, which should shift nothing, yet its vacuum step lies 0.26 ± 0.05 V from that of the stack with no layer, for an unknown cause. So the zero of these shifts is unsure by about that much, and those from the blank were mostly more negative than the measured ones. This layer's mean shift is negative from the blank and positive from the stack with no layer, so the calculation doesn't show which way it moves a threshold.", "threshold_shift_of_all_cells_V": {"mean": -0.171, "standard_error": 0.075, "cells": 128, "mean_from_the_stack_with_no_layer": 0.094}, "r2SCAN": {"vacuum_step_hafnia_less_silica_eV": -1.362, "slab_gap_eV": 3.327, "highest_filled_state_shares": {"Si": 0.03, "O": 0.95, "Hf": 0.01, "In": 0.01, "Tm": 0.0}, "lowest_empty_state_shares": {"Si": 0.04, "O": 0.55, "Hf": 0.08, "In": 0.29, "Tm": 0.04}, "threshold_shift_V": -0.031, "largest_force_left_eV_per_angstrom": 0.085, "dopants": {"In": {"effective_coordination_number": 4.29, "oxygen_bond_angstrom": 2.117, "share_of_its_oxygens_on_Si": 0.6, "share_of_its_oxygens_on_Hf": 0.4}, "Tm": {"effective_coordination_number": 5.37, "oxygen_bond_angstrom": 2.219, "share_of_its_oxygens_on_Si": 0.46, "share_of_its_oxygens_on_Hf": 0.61}}, "Si_O_Si_bridges": 41, "oxygens_on_one_Si": 15, "O_O_bonds": 0}, "structure_from_the_learned_potentials": {"cell_angstrom": [10.5, 10.5, 29.0], "elements": "Si O O O O O O O O O Si Si O Si O O O O O Si O O Si Si Si O O Si O O O O O Si Si Si Si O O O Si O Si O O Si O Si O O O O O O O Si Si O O Si O Si Si O O Si O O O O O Si Hf Hf O Hf Hf O O O Hf O Hf O O O O O O O O O O O Hf Hf O O O O O O O O O O O Hf O O O Hf O Hf Hf O Hf O O Hf O Hf Hf O O Hf O O Hf O O Hf Hf O Hf O O O Hf O Hf O O Hf O In Tm O In O Tm O O O Tm O O O Tm Tm O O Tm O", "tags": "01001000000011111010000110011010001111010101011010101011001001100001111011121212221222222221112211222112122112121211121212221112211121211112122111111111111111111111", "positions_angstrom": [[1.001, 0.464, 6.26], [0.451, 9.511, 10.305], [0.733, 9.462, 5.634], [10.414, 1.648, 5.919], [1.351, 10.222, 12.724], [9.079, 9.995, 8.598], [3.467, 5.588, 7.473], [7.79, 6.24, 5.272], [2.524, 7.428, 5.647], [0.857, 7.606, 7.585], [3.625, 1.691, 6.724], [9.263, 5.832, 5.855], [6.732, 1.94, 12.902], [4.541, 9.027, 16.91], [4.342, 0.492, 12.987], [4.177, 4.471, 11.893], [7.378, 6.783, 11.662], [1.061, 4.887, 7.822], [9.472, 0.318, 11.94], [0.24, 6.236, 8.215], [2.949, 3.075, 7.211], [9.174, 3.035, 7.952], [0.988, 7.881, 5.983], [8.175, 5.401, 11.303], [2.654, 7.408, 15.168], [4.939, 6.402, 5.324], [7.831, 2.153, 5.894], [9.215, 1.623, 11.021], [0.214, 6.412, 9.794], [4.55, 7.909, 7.404], [4.971, 1.971, 10.062], [6.599, 3.22, 7.952], [0.977, 0.293, 7.866], [2.572, 4.368, 8.085], [7.86, 3.099, 13.108], [0.028, 0.052, 9.15], [0.561, 6.405, 11.371], [7.263, 9.042, 10.463], [10.41, 6.859, 5.262], [4.752, 3.44, 16.977], [3.802, 6.824, 6.439], [7.977, 2.264, 10.176], [9.294, 2.764, 6.328], [8.07, 4.796, 9.794], [5.089, 1.95, 6.056], [6.292, 7.83, 10.961], [2.747, 4.131, 9.667], [7.906, 3.385, 8.929], [9.324, 2.7, 12.367], [3.947, 0.714, 7.957], [3.557, 7.862, 16.5], [9.305, 6.053, 7.479], [10.407, 1.523, 9.916], [6.349, 5.993, 7.434], [1.684, 5.309, 11.778], [2.678, 4.143, 11.28], [7.565, 9.588, 8.928], [6.233, 4.165, 5.497], [9.584, 8.49, 12.872], [6.339, 5.727, 5.827], [6.504, 0.295, 8.702], [4.922, 0.552, 9.276], [0.13, 9.334, 11.972], [2.498, 0.951, 5.812], [7.126, 8.416, 7.909], [6.422, 2.822, 6.365], [9.533, 4.225, 5.603], [9.645, 5.73, 11.931], [5.678, 7.056, 9.689], [2.332, 2.698, 11.959], [4.316, 9.897, 10.247], [5.906, 7.376, 8.139], [1.912, 3.439, 19.438], [8.867, 3.836, 19.064], [8.867, 6.006, 18.767], [8.878, 7.035, 23.309], [5.273, 10.242, 19.509], [1.874, 8.289, 21.724], [5.364, 1.66, 18.815], [1.877, 0.314, 21.919], [3.626, 9.701, 22.208], [5.376, 8.289, 21.726], [6.005, 0.297, 14.049], [0.13, 5.885, 23.732], [3.626, 3.078, 23.679], [8.877, 5.562, 21.923], [0.127, 8.325, 23.681], [5.375, 3.038, 21.723], [7.123, 3.077, 23.679], [7.126, 8.327, 23.684], [3.628, 0.638, 23.733], [0.837, 7.85, 18.487], [5.951, 5.522, 17.561], [0.186, 4.325, 19.967], [3.627, 4.45, 22.208], [0.127, 9.7, 22.211], [8.521, 7.586, 15.914], [5.056, 9.981, 15.709], [0.127, 3.077, 23.677], [7.126, 0.638, 23.738], [1.877, 3.04, 21.723], [7.116, 9.874, 20.105], [8.763, 8.521, 18.534], [3.627, 5.887, 23.735], [0.85, 10.391, 17.13], [8.876, 8.289, 21.726], [5.379, 0.314, 21.919], [6.326, 4.416, 15.775], [6.948, 9.261, 13.673], [5.376, 5.564, 21.92], [6.435, 1.616, 15.651], [7.126, 9.7, 22.213], [3.845, 10.233, 17.803], [1.878, 7.034, 23.306], [5.519, 3.917, 18.899], [5.106, 7.847, 12.043], [8.478, 1.973, 16.312], [8.876, 0.313, 21.924], [10.446, 9.74, 20.086], [5.377, 1.785, 23.307], [5.731, 8.69, 17.981], [8.876, 1.785, 23.308], [5.376, 7.035, 23.309], [7.125, 5.888, 23.733], [8.548, 1.959, 19.478], [8.766, 0.088, 19.266], [8.399, 0.27, 17.297], [0.127, 0.638, 23.733], [1.878, 1.787, 23.306], [4.812, 3.969, 14.518], [1.722, 1.598, 18.848], [4.796, 1.388, 16.834], [7.125, 4.451, 22.208], [2.042, 3.811, 17.442], [0.128, 4.45, 22.207], [7.464, 3.503, 17.381], [7.091, 4.337, 19.997], [6.466, 6.114, 14.635], [9.875, 7.454, 19.709], [1.879, 5.565, 21.916], [1.065, 1.85, 16.683], [3.623, 8.328, 23.678], [8.876, 3.039, 21.724], [3.039, 3.89, 15.66], [1.46, 3.071, 14.82], [8.075, 7.6, 13.897], [10.289, 8.605, 16.658], [1.135, 7.728, 15.39], [4.637, 2.335, 11.983], [10.072, 1.381, 15.198], [1.795, 9.89, 19.016], [3.076, 1.696, 16.013], [1.187, 7.818, 11.839], [3.578, 9.664, 20.173], [3.318, 9.259, 12.032], [9.958, 2.876, 17.433], [3.419, 7.936, 13.85], [7.364, 4.39, 12.288], [7.358, 7.163, 17.6], [4.661, 6.077, 13.385], [3.748, 4.214, 19.841], [3.014, 5.805, 15.026], [0.74, 1.729, 13.285], [7.996, 3.483, 14.683]]}, "structure_after_r2SCAN": {"cell_angstrom": [10.5, 10.5, 29.0], "elements": "Si O O O O O O O O O Si Si O Si O O O O O Si O O Si Si Si O O Si O O O O O Si Si Si Si O O O Si O Si O O Si O Si O O O O O O O Si Si O O Si O Si Si O O Si O O O O O Si Hf Hf O Hf Hf O O O Hf O Hf O O O O O O O O O O O Hf Hf O O O O O O O O O O O Hf O O O Hf O Hf Hf O Hf O O Hf O Hf Hf O O Hf O O Hf O O Hf Hf O Hf O O O Hf O Hf O O Hf O In Tm O In O Tm O O O Tm O O O Tm Tm O O Tm O", "tags": "01001000000011111010000110011010001111010101011010101011001001100001111011121212221222222221112211222112122112121211121212221112211121211112122111111111111111111111", "positions_angstrom": [[1.001, 0.464, 6.26], [0.484, 9.476, 10.248], [0.733, 9.462, 5.634], [10.414, 1.648, 5.919], [1.443, 10.215, 12.624], [9.079, 9.995, 8.598], [3.467, 5.588, 7.473], [7.79, 6.24, 5.272], [2.524, 7.428, 5.647], [0.857, 7.606, 7.585], [3.625, 1.691, 6.724], [9.263, 5.832, 5.855], [6.932, 1.871, 12.797], [4.776, 8.926, 16.722], [4.504, 0.448, 12.923], [4.248, 4.507, 11.833], [7.423, 6.756, 11.634], [1.061, 4.887, 7.822], [9.532, 0.31, 11.899], [0.24, 6.236, 8.215], [2.949, 3.075, 7.211], [9.174, 3.035, 7.952], [0.988, 7.881, 5.983], [8.239, 5.389, 11.282], [2.802, 7.3, 15.103], [4.939, 6.402, 5.324], [7.831, 2.153, 5.894], [9.26, 1.61, 10.974], [0.202, 6.408, 9.795], [4.55, 7.909, 7.404], [4.987, 1.951, 10.089], [6.599, 3.22, 7.952], [0.977, 0.293, 7.866], [2.572, 4.368, 8.085], [8.004, 3.063, 13.03], [0.033, 0.036, 9.13], [0.622, 6.396, 11.357], [7.313, 9.034, 10.456], [10.41, 6.859, 5.262], [5.018, 3.319, 16.802], [3.802, 6.824, 6.439], [8.006, 2.248, 10.156], [9.294, 2.764, 6.328], [8.111, 4.792, 9.778], [5.089, 1.95, 6.056], [6.351, 7.823, 10.941], [2.788, 4.135, 9.646], [7.906, 3.385, 8.929], [9.456, 2.725, 12.262], [3.947, 0.714, 7.957], [3.699, 7.804, 16.429], [9.305, 6.053, 7.479], [10.454, 1.51, 9.883], [6.349, 5.993, 7.434], [1.706, 5.262, 11.753], [2.755, 4.148, 11.249], [7.565, 9.588, 8.928], [6.233, 4.165, 5.497], [9.717, 8.456, 12.805], [6.339, 5.727, 5.827], [6.504, 0.295, 8.702], [4.932, 0.552, 9.272], [0.227, 9.317, 11.904], [2.498, 0.951, 5.812], [7.126, 8.416, 7.909], [6.422, 2.822, 6.365], [9.533, 4.225, 5.603], [9.692, 5.744, 11.944], [5.726, 7.035, 9.685], [2.458, 2.686, 11.904], [4.374, 9.849, 10.199], [5.906, 7.376, 8.139], [2.24, 3.303, 19.247], [9.189, 3.704, 18.909], [9.169, 5.85, 18.562], [9.227, 6.895, 23.074], [5.601, 10.126, 19.295], [2.223, 8.149, 21.489], [5.685, 1.538, 18.6], [2.227, 0.175, 21.684], [3.976, 9.561, 21.973], [5.726, 8.149, 21.491], [6.227, 0.184, 13.862], [0.479, 5.745, 23.497], [3.976, 2.938, 23.444], [9.226, 5.423, 21.688], [0.476, 8.185, 23.446], [5.724, 2.899, 21.488], [7.472, 2.937, 23.444], [7.476, 8.188, 23.449], [3.977, 0.498, 23.498], [1.092, 7.75, 18.272], [6.192, 5.393, 17.44], [0.517, 4.198, 19.772], [3.976, 4.31, 21.973], [0.476, 9.56, 21.976], [8.725, 7.506, 15.784], [5.277, 9.84, 15.499], [0.477, 2.937, 23.442], [7.475, 0.498, 23.502], [2.227, 2.9, 21.488], [7.431, 9.742, 19.888], [9.015, 8.376, 18.403], [3.977, 5.748, 23.5], [1.276, 10.269, 16.859], [9.225, 8.15, 21.491], [5.728, 0.174, 21.684], [6.553, 4.324, 15.653], [7.084, 9.115, 13.434], [5.725, 5.424, 21.685], [6.756, 1.395, 15.531], [7.476, 9.56, 21.978], [4.142, 10.162, 17.62], [2.228, 6.895, 23.071], [5.852, 3.747, 18.738], [5.155, 7.822, 11.995], [8.738, 1.847, 16.226], [9.225, 0.173, 21.689], [10.791, 9.643, 19.87], [5.727, 1.645, 23.072], [5.988, 8.575, 17.771], [9.226, 1.646, 23.073], [5.726, 6.895, 23.074], [7.474, 5.748, 23.498], [8.669, 1.811, 19.171], [9.098, -0.046, 19.106], [8.932, 0.06, 17.096], [0.477, 0.498, 23.498], [2.227, 1.647, 23.071], [5.061, 3.825, 14.324], [1.999, 1.466, 18.669], [5.057, 1.278, 16.634], [7.475, 4.311, 21.973], [2.331, 3.696, 17.276], [0.477, 4.311, 21.972], [7.715, 3.412, 17.226], [7.418, 4.237, 19.818], [6.642, 6.06, 14.593], [10.177, 7.295, 19.502], [2.229, 5.425, 21.681], [1.341, 1.743, 16.502], [3.972, 8.188, 23.443], [9.225, 2.899, 21.489], [3.289, 3.782, 15.499], [1.695, 2.994, 14.688], [8.235, 7.497, 13.8], [10.464, 8.606, 16.496], [1.266, 7.538, 15.286], [4.743, 2.359, 12.025], [10.292, 1.332, 15.055], [2.137, 9.739, 18.775], [3.343, 1.602, 15.819], [1.312, 7.8, 11.764], [3.919, 9.531, 19.953], [3.394, 9.218, 11.99], [10.24, 2.775, 17.299], [3.534, 7.871, 13.791], [7.446, 4.368, 12.27], [7.601, 7.025, 17.47], [4.84, 6.055, 13.309], [4.073, 4.056, 19.663], [3.276, 5.722, 14.958], [0.856, 1.721, 13.144], [8.208, 3.402, 14.599]]}, "notes_on_the_results": {"known_limit": "Where our DFT code holds a lanthanide's 4f shell in the core, it uses pslibrary's PAW files with an added f projector. That projector was set by agreement with VASP, so a repeat in VASP isn't wholly independent. "}, "run_times": ["melt and quench of 2 cells with the learned potential PET-MAD, 64 runs (164 atoms): 2,062 to 6,628 s each on 4 vCPUs (AMD EPYC, Intel Xeon).", "r²SCAN relaxation in our DFT code, 128 runs (164 atoms): 166 to 1,168 s each on 16 vCPUs (AMD EPYC, Intel Xeon).", "HSE06 single point in our DFT code, 4 runs (164 atoms): 522 to 1,091 s each on 16 vCPUs (AMD EPYC, Intel Xeon)."]}